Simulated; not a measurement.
{"film": "amorphous InGaZnO₄ of low density (5.24 g/cm³)", "defect": "one added H", "method": "Plane-wave PAW DFT in VASP 6.6.1, with the potentials In_d, Ga_d_GW, Zn, O and H, at 450 eV, in a periodic amorphous cell of about 72 metal atoms, made self-consistent at the one k-point (¼, ¼, ¼). Each run begins with a rough one in PBEsol, which in a charged cell gives a BRMIX warning, as it starts from neutral atoms. Every run is a single point at a structure that r²SCAN relaxed in our DFT code, in a cell that a learned potential had quenched. A defect's structure is a minimum from a search about one site. It needn't be the lowest there, nor its charge the stable one. The cell has one defect for about 100 O, and a uniform background cancels any charge. Its O are matched to the perfect film's by the least movement, which also names any vacant site, and a distance from the defect is from the nearest of that site and its H. r²SCAN and LAK are meta-GGAs, and HSE06 is a screened hybrid. A quadrupole coupling, as NMR sees it, is C_Q = eQV_zz/h, where V_zz is the largest principal value in size of the electric field gradient at the nucleus, with the atoms at rest and no spin. η is that tensor's asymmetry, from 0 to 1, and near 1 the sign of C_Q means little. Q is 2.85783 for ²H, −25.58 for ¹⁷O, 772 for ¹¹⁵In, 107 for ⁷¹Ga and 122 for ⁶⁷Zn, in mb (Pyykkö, Mol. Phys. 116, 1328, 2018), the last good to 8%. The cores are frozen, so their polarisation is left out. The atoms described are any H, any hydroxyl's O, the nearest metal to any H on metal and, where electrons are trapped, the nearby metal or pair of metals whose spheres gain most s electrons in r²SCAN. Beside an H, those must also match the metals that hold the electrons in our DFT code. If that leaves no O or no metal, the most changed one is added, which is that within 4 Å whose 1s level the defect moves most, up or down. In, Ga and Zn count as bonded to O within 2.65, 2.35 and 2.5 Å, and to H within 2.45, 2.2 and 2.25, and H to O within 1.3.", "film's_making": "The film is modelled by 8 cubic, periodic and stoichiometric cells of 168 atoms, with no surface and no hydrogen of their own. A learned potential cooled each from a melt, at 10 K/ps from 1,900 to 700 K, in a swollen box that it then released, which left it less dense, with wider voids. r²SCAN relaxed the cells to zero pressure, though a cube keeps a shear stress of about 1 GPa, and aged them: it put a vacancy (neutral, and +2) or a proton at each O, or a hydride beside each metal atom, relaxed, undid that and relaxed again, and kept any form that was over 0.04 eV lower with no O–O or metal–metal bond. A wider search can still find lower ones. A sputtered or ALD film isn't made so, and its structure may differ.", "known_errors": "Against PySCF's r²SCAN with all electrons in 11 small molecules, the gradients at In, Ga and Zn were on average 10 to 12% too small with the usual potentials, and 2 to 4% with semicore ones, which free the next s and p shells. With either they were about 4% too small at O, and 3% too large at H. In four cells of amorphous InGaZnO₄, semicore potentials raised In's by 10%, Ga's by 9% and Zn's by 4%. No value here is corrected for that. In five defects' cells with the usual potentials, a cutoff of 600 eV or four k-points moved an element's in r²SCAN by under 1% on average. No larger cell was tried, and no second code has repeated a film.", "lab_check": "Against seven measured couplings of Zn, Ga and O in crystalline oxides and hydroxides, r²SCAN's median miss was 20%, which misses our bar of 15%, LAK's 20% and HSE06's 18%. r²SCAN's were 20 to 26% too small at three Ga, 43% at the one Zn, and up to 17% too large at three O. With semicore potentials, which we tried afterwards, its median miss was 18%. We found none at In or H, or in a film.", "series": "Quadrupole couplings: added H atoms in amorphous InGaZnO₄ of low density (5.24 g/cm³)", "cell": {"name": "cell 6, site 162", "atoms_with_no_defect": "In24 Ga24 Zn24 O96", "side_Å": 13.49, "film's_density_g/cm³": 5.24}, "charge": "−1", "hydrogen_is": "H on metal", "atoms_within_4_Å_of_the_defect_or_described_below,_by_their_numbers_in_this_cell,_xyz_in_Å": "H 168: 0.00 0.00 0.00; Ga 31: 0.33 -1.49 0.58; Zn 53: 1.39 0.37 -0.99; O 137: 0.49 -2.46 -0.95; O 162: 2.02 1.85 -0.01; O 101: 1.94 -1.46 1.43; O 136: -1.09 -2.11 1.55; O 75: -1.20 2.33 -1.14; O 157: 0.68 0.90 -2.68; O 96: -2.29 0.69 1.66; O 166: -1.58 -1.06 -2.75; In 16: -1.41 1.02 -2.85; Ga 29: -2.68 -1.14 1.70; In 20: -2.97 1.73 -0.11; O 117: 3.12 -0.71 -1.31; In 1: 0.75 3.36 -0.69; Ga 37: 3.49 -1.05 0.54; O 90: -3.62 -1.54 0.17; In 15: -0.24 -2.69 -2.88", "about_this_form": ["This form came from a search for H on metal, which usually isn't the lowest at this charge: in r²SCAN a hydroxyl beside a metal–metal bond is often lower."], "nuclei": [{"nucleus": "²H of atom 168", "is": "an H on metal", "neighbours_(and_how_many_O_each_metal_has)": "Ga at 1.63 Å (3 O), Zn at 1.75 Å (3 O); nearest O at 2.68 and 2.74 Å", "C_Q_MHz": {"r²SCAN": 0.053, "LAK": 0.056, "HSE06": 0.054}, "η": {"r²SCAN": 0.75, "LAK": 0.74, "HSE06": 0.78}}, {"nucleus": "¹⁷O of atom 137", "is": "the most changed O within 4 Å", "neighbours_(and_how_many_O_each_metal_has)": "Ga at 1.82 Å (3 O), Ga at 1.94 Å (5 O), In at 2.08 Å (6 O)", "from_the_defect_Å": 2.68, "in_the_perfect_film": "Ga at 1.80 Å (4 O), Zn at 1.93 Å (4 O), In at 2.17 Å (6 O)", "moved_from_there_Å": 1.01, "in_the_perfect_film_in_r²SCAN": {"C_Q_MHz": 5.41, "η": 0.47}, "C_Q_MHz": {"r²SCAN": 4.05, "LAK": 3.71, "HSE06": 4.26}, "η": {"r²SCAN": 0.77, "LAK": 0.78, "HSE06": 0.79}}, {"nucleus": "⁷¹Ga of atom 31", "is": "the nearest metal to an H on metal", "neighbours": "O at 1.82, 1.82 and 1.83 Å; H at 1.63 Å; nearest metal Zn at 2.66 Å", "from_the_defect_Å": 1.63, "in_the_perfect_film": "O at 1.80, 1.80, 1.82 and 1.92 Å; nearest metal Ga at 2.90 Å", "moved_from_there_Å": 0.48, "in_the_perfect_film_in_r²SCAN": {"C_Q_MHz": 26.9, "η": 0.28}, "C_Q_MHz": {"r²SCAN": -7.9, "LAK": -7.9, "HSE06": -8.0}, "η": {"r²SCAN": 0.88, "LAK": 0.92, "HSE06": 0.89}}], "other_atoms_within_4_Å": {"columns": "the atom (and its neighbours), its distance from the defect in Å, C_Q in MHz in the perfect film in r²SCAN, the same here in r²SCAN, LAK and HSE06, and η here in r²SCAN", "rows": ["Zn 53 (3 O and 1 H, was 4 O) 1.75 27.4 -20.7 -20.7 -21.1 0.20", "O 162 (InZn2) 2.74 5.29 5.10 4.70 5.31 0.79", "O 101 (Ga2Zn) 2.82 -3.87 3.97 3.71 4.09 0.90", "O 136 (Ga3) 2.84 5.43 5.35 4.90 5.57 0.04", "O 75 (In4) 2.85 1.81 2.02 1.87 2.15 0.79", "O 157 (InGaZn) 2.91 3.24 4.10 3.75 4.29 0.18", "O 96 (InGa2) 2.91 4.68 4.83 4.54 4.91 0.28", "O 166 (In3) 3.34 4.99 5.00 4.43 5.33 0.23", "In 16 (5 O) 3.34 75 -52 -50 -54 0.57", "Ga 29 (4 O) 3.37 -12.1 -13.1 -13.1 -13.7 0.08", "In 20 (5 O) 3.44 -298 -288 -283 -305 0.56", "O 117 (InGa2Zn) 3.46 -3.32 -2.79 -2.66 -2.91 0.52", "In 1 (5 O) 3.52 349 342 337 359 0.89", "Ga 37 (4 O) 3.69 -15.4 -15.6 -15.5 -16.3 0.57", "O 90 (InGaZn) 3.94 4.91 4.80 4.33 5.01 0.73", "In 15 (6 O) 3.95 220 -325 -323 -343 0.76"]}, "run_times": ["r²SCAN ground state, with core levels and field gradients, in VASP, 2 runs (168 to 169 atoms): 827 to 920 s each on 16 vCPUs (AMD EPYC, Intel Xeon).", "LAK ground state, with core levels and field gradients, in VASP (169 atoms): 943 s on 16 vCPUs (AMD EPYC).", "HSE06 ground state, with core levels and field gradients, in VASP (169 atoms): 2,477 s on 16 vCPUs (Intel Xeon)."]}